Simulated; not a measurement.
{"material": "amorphous SiO₂/largely crystalline HfO₂ with an oxide layer of Ce", "family": "dipole layers between amorphous silica and largely crystalline hafnia", "design": {"dopant": "Ce", "codopant": null, "share": 50}, "added_cations_1e14_per_cm2": {"Ce": 7.26}, "method": "Learned potentials made this structure. NEP89 quenched the two films, and PET-MAD relaxed them, and then, with every mass set to 25 u, melted the middle of the stack at 5000 K, held it at 3200 K for 4.5 ps, cooled it to 1400 K in 9 ps and then to 100 K, and relaxed it. r²SCAN at 500 eV (PAW, Γ point, dipole correction) then relaxed it for up to 12 steps, towards 0.12 eV/Å. Atoms tagged 0 stayed where the potentials put them, and those tagged 2 moved as one body. The undoped stacks' and crystalline oxides' values were calculated beforehand in the DFT code, with the same PAW files. A threshold shift is the vacuum step of a blank, which is the same stack with a layer of HfO₂, less this stack's.", "check_against_measurements": "This method missed its check: for six elements, differences between mean shifts were 0.32 V off, where 0.25 was allowed and predicting no change gives 0.44. That supports a large change's direction, and not its size. The other quantities are unchecked. No measured shift was compared for Ce.", "limits": "There is no silicon channel, gate metal or fixed charge, and the layer was put at the interface by hand. The potentials have no explicit long-range electrostatics. PET-MAD's energies favour large dipoles more than r²SCAN's do, so it probably exaggerates differences between layers. The slab's free faces can set its gap. The melt's height is fixed by an assumed volume for each oxide, which the added thickness mostly repeats.", "note": "This is one small glass. Its step scatters from glass to glass by 0.6 to 1.2 V, depending on the layer, so only the mean of many is a prediction. A state's shares are as the DFT code divides it among the atoms, and another division would give other shares.", "zero_of_the_shifts": "The blank only adds HfO₂ to HfO₂, which should shift nothing, yet its vacuum step lies 0.26 ± 0.05 V from that of the stack with no layer, for an unknown cause. So the zero of these shifts is unsure by about that much, and those from the blank were mostly more negative than the measured ones.", "threshold_shift_of_all_cells_V": {"mean": -0.481, "standard_error": 0.057, "cells": 124, "mean_from_the_stack_with_no_layer": -0.22}, "r2SCAN": {"vacuum_step_hafnia_less_silica_eV": -1.177, "slab_gap_eV": 1.63, "highest_filled_state_shares": {"O": 0.92, "Si": 0.0, "Hf": 0.05, "Ce": 0.03}, "lowest_empty_state_shares": {"O": 0.03, "Si": 0.0, "Hf": 0.0, "Ce": 0.97}, "threshold_shift_V": 0.41, "largest_force_left_eV_per_angstrom": 0.102, "dopants": {"Ce": {"effective_coordination_number": 4.93, "oxygen_bond_angstrom": 2.228, "share_of_its_oxygens_on_Si": 0.38, "share_of_its_oxygens_on_Hf": 0.68}}, "Si_O_Si_bridges": 41, "oxygens_on_one_Si": 14, "O_O_bonds": 0}, "structure_from_the_learned_potentials": {"cell_angstrom": [10.5, 10.5, 30.0], "elements": "O Si Si O O Si Si O O Si O O O O O O Si Si O O O O O Si O O O O O Si O O Si Si Si O O O O O Si O Si O O Si O Si O O O O O O Si Si Si O Si O Si O O O O O Si Si Si O O O O O Hf O O O O O Hf O Hf O Hf O O O O Hf O O O O O Hf O Hf Hf O Hf O O Hf Hf O O O O Hf O O Hf O O Hf Hf O Hf Hf O Hf Hf O O O Hf O O O O Hf O Hf O O Hf Hf O O O O O O O Ce O O O O O O O Ce Ce O Ce O Ce O O O O O Ce Ce Ce O", "tags": "100010010110110111110011000011111010011100101100100110011100101100100111222212212121221211222221122221211212112212211212111111212112211222111111111111111111111111111111", "positions_angstrom": [[10.316, 8.73, 17.185], [0.858, 0.258, 6.815], [0.683, 7.931, 6.467], [0.767, 7.976, 8.097], [8.801, 3.687, 10.869], [5.648, 7.048, 6.722], [1.409, 3.101, 6.88], [8.669, 10.401, 14.714], [6.904, 7.275, 5.669], [3.132, 10.399, 10.651], [1.109, 1.658, 13.739], [8.52, 2.298, 8.342], [8.072, 9.734, 12.105], [6.801, 1.227, 13.403], [2.857, 6.079, 8.187], [2.048, 9.197, 10.306], [1.468, 5.099, 15.144], [7.469, 10.238, 13.56], [0.122, 5.744, 15.767], [2.296, 5.977, 10.927], [10.346, 3.455, 6.622], [1.143, 9.414, 5.933], [2.646, 0.416, 12.1], [9.11, 10.452, 11.039], [4.306, 6.373, 6.066], [8.108, 4.556, 7.121], [7.948, 8.412, 7.754], [8.141, 2.042, 5.869], [6.622, 5.051, 11.689], [8.024, 2.721, 9.82], [9.015, 5.964, 12.201], [4.179, 5.762, 12.723], [5.766, 6.108, 12.575], [8.178, 8.204, 6.133], [5.314, 8.202, 10.588], [1.36, 10.481, 8.338], [1.685, 6.778, 5.939], [3.329, 1.271, 9.753], [6.484, 8.955, 9.734], [2.187, 10.094, 15.024], [8.206, 0.493, 6.423], [6.148, 6.028, 7.87], [2.271, 1.942, 12.628], [6.993, 0.261, 7.518], [1.674, 5.402, 13.545], [2.615, 6.285, 12.521], [1.627, 2.932, 8.467], [8.802, 3.104, 6.946], [9.888, 9.497, 9.872], [5.395, 8.51, 7.451], [6.852, 3.969, 9.372], [1.971, 2.82, 11.278], [4.519, 6.907, 9.949], [9.749, 0.4, 6.937], [2.838, 5.842, 6.593], [2.64, 2.795, 9.774], [8.172, 5.2, 11.084], [9.56, 3.313, 17.213], [6.639, 9.308, 8.186], [1.596, 1.596, 6.247], [3.852, 4.673, 16.744], [2.412, 4.269, 6.307], [5.943, 7.591, 11.934], [8.167, 1.215, 10.474], [9.667, 7.594, 5.944], [8.064, 9.692, 5.428], [3.355, 5.759, 9.703], [0.899, 9.18, 9.188], [7.376, 5.182, 8.438], [8.225, 5.97, 9.605], [3.96, 8.336, 16.894], [3.628, 4.114, 9.699], [4.861, 6.836, 22.761], [4.531, 8.586, 24.572], [3.382, 10.336, 24.146], [7.34, 5.086, 24.525], [6.366, 1.938, 16.214], [9.784, 8.589, 24.569], [7.382, 10.34, 22.566], [9.079, 6.659, 19.24], [0.718, 1.587, 23.039], [1.006, 5.089, 20.833], [5.975, 5.086, 23.047], [8.62, 1.416, 19.947], [3.385, 3.336, 24.143], [2.087, 5.092, 24.522], [6.412, 6.052, 14.064], [7.388, 6.83, 22.564], [3.52, 0.838, 16.909], [7.419, 10.305, 20.384], [4.858, 3.336, 22.752], [4.857, 10.339, 22.761], [10.109, 6.84, 22.756], [2.086, 1.587, 24.512], [9.783, 5.092, 24.572], [2.12, 0.07, 20.437], [3.943, 7.078, 19.475], [8.638, 6.837, 24.149], [5.973, 1.589, 23.05], [9.781, 1.582, 24.567], [8.636, 3.338, 24.154], [4.074, 3.274, 15.949], [2.133, 3.34, 22.559], [2.296, 3.362, 20.381], [5.036, 8.645, 18.62], [7.388, 3.337, 22.567], [3.603, 4.932, 20.675], [10.109, 3.341, 22.763], [0.964, 1.706, 20.949], [10.104, 1.788, 18.576], [10.103, 10.337, 22.751], [7.342, 8.586, 24.517], [2.483, 1.851, 15.422], [2.133, 10.334, 22.558], [2.137, 6.836, 22.559], [7.454, 3.171, 20.447], [7.539, 7.086, 20.478], [4.527, 1.591, 24.571], [8.464, 9.419, 16.667], [3.385, 6.836, 24.147], [3.548, 4.161, 18.278], [5.085, 5.336, 19.227], [2.268, 6.68, 20.46], [8.028, 7.498, 15.76], [8.925, 0.865, 17.156], [0.633, 10.424, 19.047], [0.724, 5.091, 23.044], [0.893, 1.254, 16.649], [2.09, 8.589, 24.516], [8.827, 8.66, 20.944], [1.186, 8.563, 20.885], [8.636, 10.336, 24.148], [7.339, 1.591, 24.526], [10.135, 8.468, 19.308], [6.151, 8.613, 20.87], [4.529, 5.082, 24.566], [0.722, 8.59, 23.041], [5.971, 8.588, 23.047], [8.318, 9.351, 18.721], [5.856, 0.002, 19.008], [6.335, 6.962, 18.871], [6.314, 1.558, 21.009], [6.516, 5.167, 20.852], [3.223, 9.583, 19.091], [2.77, 5.62, 15.984], [10.337, 5.061, 18.39], [9.126, 3.896, 19.687], [10.152, 8.015, 13.866], [5.173, 5.568, 16.997], [1.132, 6.963, 18.817], [6.42, 9.034, 16.992], [3.511, 2.345, 13.594], [6.135, 3.476, 18.952], [5.732, 7.7, 15.546], [6.124, 2.872, 14.532], [8.263, 3.62, 14.609], [4.95, 1.786, 18.126], [3.377, 1.682, 19.962], [2.023, 9.54, 17.059], [10.371, 0.34, 11.945], [1.092, 3.247, 18.78], [6.383, 9.188, 14.16], [2.431, 7.834, 12.86], [1.332, 3.529, 15.446], [8.972, 6.276, 14.319], [0.953, 9.45, 13.268], [9.59, 2.15, 15.411], [4.434, 9.523, 10.864]]}, "structure_after_r2SCAN": {"cell_angstrom": [10.5, 10.5, 30.0], "elements": "O Si Si O O Si Si O O Si O O O O O O Si Si O O O O O Si O O O O O Si O O Si Si Si O O O O O Si O Si O O Si O Si O O O O O O Si Si Si O Si O Si O O O O O Si Si Si O O O O O Hf O O O O O Hf O Hf O Hf O O O O Hf O O O O O Hf O Hf Hf O Hf O O Hf Hf O O O O Hf O O Hf O O Hf Hf O Hf Hf O Hf Hf O O O Hf O O O O Hf O Hf O O Hf Hf O O O O O O O Ce O O O O O O O Ce Ce O Ce O Ce O O O O O Ce Ce Ce O", "tags": "100010010110110111110011000011111010011100101100100110011100101100100111222212212121221211222221122221211212112212211212111111212112211222111111111111111111111111111111", "positions_angstrom": [[10.935, 9.19, 17.046], [0.858, 0.258, 6.815], [0.683, 7.931, 6.467], [0.767, 7.976, 8.097], [8.861, 3.782, 10.833], [5.648, 7.048, 6.722], [1.409, 3.101, 6.88], [9.137, 10.618, 14.618], [6.904, 7.275, 5.669], [3.152, 10.476, 10.597], [1.294, 1.896, 13.724], [8.52, 2.298, 8.342], [8.281, 9.894, 12.143], [7.363, 1.636, 13.466], [2.857, 6.079, 8.187], [2.05, 9.272, 10.316], [1.777, 5.43, 15.148], [7.835, 10.563, 13.572], [0.438, 6.065, 15.788], [2.434, 6.112, 10.952], [10.346, 3.455, 6.622], [1.143, 9.414, 5.933], [2.779, 0.574, 12.06], [9.266, 10.57, 11.02], [4.306, 6.373, 6.066], [8.108, 4.556, 7.121], [7.948, 8.412, 7.754], [8.141, 2.042, 5.869], [6.756, 5.189, 11.729], [8.068, 2.78, 9.819], [9.177, 6.131, 12.085], [4.343, 5.925, 12.76], [5.922, 6.285, 12.606], [8.178, 8.204, 6.133], [5.357, 8.283, 10.578], [1.36, 10.481, 8.338], [1.685, 6.778, 5.939], [3.365, 1.34, 9.693], [6.54, 9.014, 9.741], [2.607, 10.458, 14.962], [8.206, 0.493, 6.423], [6.148, 6.028, 7.87], [2.406, 2.118, 12.55], [6.993, 0.261, 7.518], [1.842, 5.716, 13.547], [2.814, 6.53, 12.504], [1.627, 2.932, 8.467], [8.802, 3.104, 6.946], [9.913, 9.527, 9.874], [5.395, 8.51, 7.451], [6.852, 3.969, 9.372], [2.003, 2.936, 11.208], [4.616, 6.958, 9.932], [9.749, 0.4, 6.937], [2.838, 5.842, 6.593], [2.687, 2.863, 9.722], [8.286, 5.314, 11.05], [10.024, 3.697, 17.165], [6.639, 9.308, 8.186], [1.596, 1.596, 6.247], [4.273, 5.076, 16.647], [2.412, 4.269, 6.307], [6.025, 7.759, 11.947], [8.265, 1.302, 10.501], [9.667, 7.594, 5.944], [8.064, 9.692, 5.428], [3.429, 5.821, 9.69], [0.899, 9.18, 9.188], [7.376, 5.182, 8.438], [8.245, 6.01, 9.55], [4.55, 8.744, 16.893], [3.687, 4.175, 9.665], [5.575, 7.383, 22.652], [5.245, 9.132, 24.462], [4.096, 10.883, 24.037], [8.054, 5.633, 24.416], [6.89, 2.555, 16.153], [10.498, 9.136, 24.46], [8.097, 10.886, 22.457], [9.66, 7.298, 18.982], [1.433, 2.133, 22.93], [1.652, 5.613, 20.73], [6.69, 5.632, 22.938], [9.267, 2.058, 19.741], [4.1, 3.882, 24.034], [2.802, 5.638, 24.413], [6.631, 6.257, 14.066], [8.102, 7.377, 22.455], [4.076, 1.308, 16.745], [8.132, 10.884, 20.275], [5.573, 3.883, 22.644], [5.571, 10.886, 22.652], [10.824, 7.386, 22.647], [2.8, 2.133, 24.403], [10.497, 5.638, 24.463], [2.802, 0.59, 20.35], [4.592, 7.616, 19.424], [9.353, 7.383, 24.04], [6.688, 2.135, 22.941], [10.495, 2.129, 24.458], [9.351, 3.884, 24.045], [4.487, 3.749, 15.729], [2.847, 3.887, 22.45], [2.888, 3.886, 20.256], [5.737, 9.171, 18.624], [8.103, 3.884, 22.458], [4.213, 5.446, 20.536], [10.823, 3.887, 22.654], [1.658, 2.21, 20.856], [10.79, 2.162, 18.337], [10.817, 10.883, 22.642], [8.056, 9.133, 24.408], [2.912, 2.206, 15.311], [2.847, 10.88, 22.449], [2.852, 7.383, 22.45], [8.057, 3.739, 20.331], [8.184, 7.567, 20.335], [5.242, 2.138, 24.462], [9.029, 9.746, 16.583], [4.099, 7.382, 24.038], [4.064, 4.539, 18.186], [5.661, 5.823, 19.11], [2.904, 7.204, 20.361], [8.444, 7.857, 15.664], [9.453, 1.252, 16.928], [1.322, 10.877, 18.954], [1.438, 5.637, 22.935], [1.416, 1.645, 16.616], [2.804, 9.135, 24.407], [9.492, 9.158, 20.832], [1.874, 9.099, 20.788], [9.351, 10.882, 24.039], [8.053, 2.137, 24.417], [10.797, 8.99, 19.23], [6.842, 9.144, 20.692], [5.244, 5.629, 24.457], [1.437, 9.137, 22.932], [6.685, 9.134, 22.938], [8.996, 9.943, 18.626], [6.548, 0.567, 18.914], [6.959, 7.411, 18.722], [6.993, 2.083, 20.903], [7.07, 5.713, 20.757], [3.957, 10.164, 19.011], [3.077, 5.975, 15.986], [10.849, 5.581, 18.282], [9.583, 4.812, 19.73], [10.451, 8.164, 13.708], [5.58, 6.002, 16.876], [1.76, 7.492, 18.731], [6.997, 9.496, 16.96], [3.696, 2.586, 13.409], [6.702, 3.989, 18.843], [6.194, 8.076, 15.566], [6.559, 3.386, 14.416], [8.656, 4.152, 14.5], [5.512, 2.251, 18.049], [4.027, 2.228, 19.85], [2.662, 9.931, 16.995], [10.581, 0.492, 11.843], [1.563, 3.728, 18.722], [6.659, 9.63, 14.173], [2.685, 8.091, 12.818], [1.692, 3.847, 15.37], [9.284, 6.482, 14.211], [1.176, 9.722, 13.305], [9.951, 2.543, 15.314], [4.457, 9.596, 10.782]]}, "run_times": ["melt and quench of 2 cells with the learned potential PET-MAD, 64 runs (168 atoms): 2,114 to 5,692 s each on 4 vCPUs (AMD EPYC, Intel Xeon).", "r²SCAN relaxation, 128 runs (168 atoms): 595 to 18,327 s each on 16 vCPUs (AMD EPYC, Intel Xeon).", "HSE06 single point, 4 runs (168 atoms): 548 to 1,435 s each on 16 vCPUs (AMD EPYC, Intel Xeon)."]}